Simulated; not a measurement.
{"formula": "CaAgAs", "space_group": "P-62m", "property": "relaxed structure and formation energy", "method": {"name": "r²SCAN", "program": "dft", "known_error": "On compounds other than oxides and halides in our tests, it missed measured formation enthalpies by 0.06 eV per atom and volumes by 1.6% on average. Its competing phases and elements may have used any of our builds. Put on one zero, their energies agreed within 0.13 meV per atom in nine of ten, but about one magnetic run in fifty ended in another state."}, "notes": ["A learned potential took the relaxation's first steps, and DFT finished it. No distortion of lower symmetry was looked for, except any that an order of spins or orbitals brings, so the crystal may be unstable against one.", "The hull is built from a list of measured and predicted phases of these elements, in the same method. Most of those were relaxed by a learned potential and then loosely by DFT, which in a few left the potential's cell as it was.", "In our tests the cohesive energies of 22 transition metals missed by 0.4 eV per atom on average, and a compound carries its elements' errors in proportion.", "A label such as As1 counts that element's sites, in the structure's order.", "The formation energy is relative to fcc Ca, fcc Ag and black As (not its usual form)."], "caution": "Some of these results are doubtful; see the notes after them.", "values": {"formation_energy_eV_per_atom": -0.902, "energy_above_hull_meV_per_atom": 0, "cohesive_energy_eV_per_atom": 3.51, "band_gap_eV": 0.0, "states_at_fermi_level_per_eV_per_atom": 0.003, "unenhanced_sommerfeld_coefficient_mJ_per_K2_per_mol_of_atoms": 0.008, "density_g_per_cm3": 5.77, "volume_Å3_per_atom": 21.38, "magnetic_order": "none", "dimensions_of_bonding": 3, "is_polar": false, "nearest_neighbours_Å": {"Ag–As": 2.75, "Ca–As": 2.98}, "neighbours": {"Ca": "5 As (1 at 2.98 and 4 at 3.05 Å) and 6 Ag (2 at 3.24 and 4 at 3.36 Å)", "Ag": "4 As (2 at 2.75 and 2 at 2.80 Å), 2 Ag at 3.12 Å and 6 Ca (2 at 3.24 and 4 at 3.36 Å) [AgAs₄ tetrahedron, angles 98 to 115°]", "As1": "6 Ag at 2.80 Å and 3 Ca at 2.98 Å [AsAg₆Ca₃ tricapped trigonal prism]", "As2": "3 Ag at 2.75 Å and 6 Ca at 3.05 Å [AsAg₃Ca₆ tricapped trigonal prism]"}, "shortest_distances_of_other_pairs_Å": {"Ca–Ca": 3.76}, "lowest_mixture_of_other_formulas": [{"formula": "CaAs", "space_group": "P-62m", "share_of_atoms": 0.667, "formation_energy_eV_per_atom": -1.288, "structure_is_from": "the Materials Project"}, {"formula": "Ag", "share_of_atoms": 0.333}], "energy_above_that_mixture_meV_per_atom": -43}, "measured": ["Measured at an unlisted temperature: a = 7.204 Å and c = 4.270 Å (Zeitschrift für Naturforschung B 34, 14, 1979; COD 7209305). The relaxed volume is 0.3% larger. In the measured cell, the relaxed fractional coordinates put every atom within 0.02 Å of its measured place.", "Measured: volume 21.32 Å³/atom (diffraction)."], "structure": {"cell": {"a": 7.205, "c": 4.28}, "sites": [["Ca", "3f", 0.413, 0, 0], ["Ag", "3g", 0.7498, 0, 0.5], ["As", "1a", 0, 0, 0], ["As", "2d", "1/3", "2/3", 0.5]], "relaxed_in": "r²SCAN", "before_relaxation": {"source": "a measured one from the Crystallography Open Database", "space_group": "P-62m", "cell": {"a": 7.204, "c": 4.27}, "sites": [["Ca", "3f", 0.4146, 0, 0], ["Ag", "3g", 0.7508, 0, 0.5], ["As", "1a", 0, 0, 0], ["As", "2d", "1/3", "2/3", 0.5]]}}, "notes_on_the_results": {"notes": ["The states at the Fermi level are averaged over about 0.1 eV. The mesh of k-points doesn't resolve so few, so they and the Sommerfeld coefficient are only rough.", "Through its 5 As, Ca shares edges with 6 Ca and 6 Ag, and corners with 10 Ca (Ca–As–Ca 120 to 138°) and 6 Ag. Through its 4 As, Ag shares edges with 6 Ca and 2 Ag, and corners with 6 Ca and 10 Ag (Ag–As–Ag 100 to 142°).", "Another structure of this formula, one built by analogy with a form of CaAgSb, in space group Pnma, lies 15 meV per atom above the crystal.", "The relaxed crystal is itself among the listed phases, one from the Materials Project, and the Materials Project or the COD lists a sample in its space group.", "No moments survive from a start with parallel spins.", "Any gap is under 0.05 eV, as the valence and conduction bands touch or nearly do. They are at most 0.01 eV apart.", "Its bands, in r²SCAN, touch or overlap only slightly, and that functional can close a real gap."]}, "run_times": {"relaxation_and_ground_state": ["r²SCAN single point, 3 runs (9 atoms): from 12 s (225 k-points) to 16 s (96 k-points, spin-polarised) on 4 vCPUs (AMD EPYC), summing to 43 s.", "r²SCAN relaxation (9 atoms, 112 k-points, 5 steps): 18 s on 4 vCPUs (AMD EPYC).", "r²SCAN single point with band energies, 5 runs (9 atoms, 200 k-points): from 13 s (bands at 14 k-points) to 28 s (bands at 89 k-points) on 4 vCPUs (AMD EPYC), summing to 95 s.", "r²SCAN single point with band energies (9 atoms, 200 k-points, bands at 323 k-points): 14 s on 16 vCPUs (AMD EPYC).", "Together these used 14 vCPU-minutes."]}}